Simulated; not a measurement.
{"series": "Two layers of MoS₂, parallel", "what_changes": "the density of added electrons", "about": "These values are gathered from the members' own records, and the series may have further members that aren't given here. A pair of members is compared in the methods that have both. The methods disagree on it if two put it in opposite orders, each by more than any stated margin, and it's otherwise too close to tell if one is within that margin. Signs are counted likewise. A percentage is null where the mean size is within the margin. Agreement between methods doesn't show that they're right.", "quantities": [{"quantity": "the potential's step in the first hollow (AbA BcB), in mV", "methods_and_checks": ["Plane-wave PAW DFT in VASP, for free-standing layers with static nuclei, each in its method's own structure. Each layer's type of structure is assumed, and it may never have been made in that form. A stacking's letters are its planes' sites from the bottom, with capitals for the anions and a space between layers. A step is the electrostatic potential in the vacuum above less that below. With carriers, r²SCAN+rVV10's steps are 38% off those measured in bilayers over one gate, and mostly too high. The atoms are held."], "members": [{"member": "−3×10¹³ electrons/cm²", "r²SCAN+rVV10": -37.6, "LDA": -70.5}, {"member": "−1×10¹³ electrons/cm²", "r²SCAN+rVV10": -47.9, "LDA": -79.6}, {"member": "−0.3×10¹³ electrons/cm²", "r²SCAN+rVV10": -52.3, "LDA": -83.0}, {"member": "0×10¹³ electrons/cm²", "r²SCAN+rVV10": -54.4, "LDA": -84.6}, {"member": "+0.3×10¹³ electrons/cm²", "r²SCAN+rVV10": -38.9, "LDA": -79.3}, {"member": "+1×10¹³ electrons/cm²", "r²SCAN+rVV10": -25.6, "LDA": -68.4}, {"member": "+3×10¹³ electrons/cm²", "LDA": -44.3}]}, {"quantity": "the energy of the bridge over the first hollow (AbA BcB), in meV per cell"}]}